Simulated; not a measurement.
{"subject": "Diffusion of one Cu adatom on Cu(100) under 3% of biaxial compression", "series": ["Adatoms on Cu(100) under 3% of biaxial compression, in which the adatom changes", "Cu adatoms on Cu(100), under strain, in which the biaxial strain changes"], "substrate": "The cell has Cu₈₀ and one adatom, in 9.77 × 9.77 Å at 90°, and is 22.6 Å high. It was cut from the fcc crystal (a = 3.561 Å in r²SCAN+rVV10), with close-packed rows along x, and its lowest 32 atoms are held. The clean slab was relaxed in each semilocal method, also from one random shake, which found nothing lower by over 0.02 eV. No other reconstruction was tried, whatever the real face does.", "method": {"r²SCAN+rVV10": "Plane-wave PAW in the DFT code, with a cutoff of 450 eV (the middle of a smooth one), 3 × 3 k-points centred on Γ, Gaussian smearing of 0.15 eV extrapolated to zero, and a dipole correction. Sites and saddles were run without spin, unless a test of each found a lower magnetic state. Each site and saddle is converged to 0.03 eV/Å on DFT's own forces, and each saddle's DFT curvature along its path is negative or nearly zero, unless a doubt says otherwise. Forces had an SCF tolerance of 1e-6 eV an atom, which is looser than the default. Each energy had the default, and the program's search for lower electronic states.", "PBEsol": "Converged in the same way at its own lattice constant (+0.1%), with a cutoff of 420 eV. Its points began at r²SCAN+rVV10's, and it had no search of its own for other sites or paths.", "RPBE": "Converged in the same way at its own lattice constant (+3.2%), with a cutoff of 420 eV. Its points began at r²SCAN+rVV10's, and it had no search of its own for other sites or paths.", "search": "The learned potential PET-MAD-S v1.6.0, corrected to this case's 9 r²SCAN+rVV10 points, proposed the structures. From 3 unlike places it found 1 site and traced 1 path between sites, and 2 exchanges with one surface atom, of which DFT followed the lowest if it came within about 0.6 eV of the hops. Every energy here is DFT's, but which sites a saddle joins, and the stability of each point in other directions, rest on that corrected potential.", "left_out": "The energies have no zero-point or thermal part, and no spin–orbit coupling. The cell is neutral, and the surface has no defects but those named."}, "known_errors": ["No measurement on a strained, capped, alloyed or partly covered metal was compared. Against 87 measured barriers on flat faces, mostly of metals, r²SCAN+rVV10's median error is 26% (0.08 eV), more often too high than too low, which misses our mark of 20%. Between cases that share an adatom or a substrate and differ by over 0.1 eV, it has the right order in 169 of 186 pairs, with a mean error of 47% of the mean difference. The measurements have errors too, and those of different laboratories sometimes differ severalfold. On the 67 that all three have, the median errors are 25% in r²SCAN+rVV10, 26% in PBEsol and 19% in RPBE.", "Against 26 measured adsorption energies of metal atoms, nearly all on metals, r²SCAN+rVV10's median error is 26% (0.53 eV; always guessing the measured median gives 15%), and it binds too strongly in 21. That misses our mark of 10%.", "A harder search from other starts, begun on another potential, was made for 24 random cases of this sort. It changed none of 31 barriers by over 0.03 eV, and 2 more had a value in only one of the searches. Rearranged structures are only met by chance, and it met one over 0.1 eV below the usual search's lowest in 1 of those cases. In one its lowest site was 1.6 eV (20%) higher.", "In 15 random cases on flat metals, two more layers with a finer k-mesh and more vacuum changed barriers by a mean of 0.01 eV (2% of their mean size) and at most 0.03 eV, and adsorption energies by a mean of 0.04 eV (1% or less of their mean size) and at most 0.14 eV. In 1 case the larger cell gave no barrier. In one more the two cells' lowest sites were unlike structures, 2.8 eV apart.", "In 11 random cases on flat metals, a wider cell changed barriers by a mean of 0.01 eV (3% of their mean size) and at most 0.07 eV, and adsorption energies by a mean of 0.04 eV (1% of their mean size) and at most 0.11 eV. In one more the two cells' lowest sites were unlike structures, 1.1 eV apart."], "meanings": "An adsorption energy is from the clean slab and the free atom, and is negative where the atom binds. A barrier for hopping is the highest saddle on the lowest route that was found from the adatom's lowest site to a copy of it, less that site's energy. A structure counts as rearranged, and not as a site, if an atom of the slab has left its place, or if the adatom lies over 2 Å below where it would touch the slab from above (by covalent radii).", "energies_eV": {"barrier for hopping, in the easiest direction": {"r²SCAN+rVV10": 0.54, "PBEsol": 0.548, "RPBE": 0.444}, "adsorption energy": {"r²SCAN+rVV10": -3.392, "PBEsol": -3.337, "RPBE": -2.495}}, "agreement_between_methods": ["The barrier for hopping spans 0.104 eV among these 3 methods, or 20% of their mean size.", "The adsorption energy spans 0.897 eV among these 3 methods, or 29% of their mean size.", "They agree on the sign of each energy that more than one of them gives."], "rates_per_second": {"about": "At 25, 100, 250 and 400 °C, for crossing one copy of that saddle from the site that its barrier counts from, by transition-state theory with no tunnelling or recrossing. Every method takes r²SCAN+rVV10's prefactors, which treat the adatom alone, on a held slab, as a quantum harmonic oscillator. The prefactors haven't been checked against measurements, and an error of 0.1 eV in a barrier changes a rate 49-fold at 25 °C and 5.6-fold at 400 °C.", "hopping, in the easiest direction": {"prefactor": "3.5e12, 3.5e12, 3.4e12, 3.4e12 (from vibrations of 3.6, 3.6 and 5.3 THz at the site, and 3.4 and 5.8 THz across the saddle)", "r²SCAN+rVV10": "2.6e3, 1.8e5, 2.2e7, 3.1e8", "PBEsol": "1.9e3, 1.4e5, 1.8e7, 2.7e8", "RPBE": "1.1e5, 3.5e6, 1.8e8, 1.6e9", "fastest_over_slowest": "57, 25, 10, 6"}}, "routes_in_r²SCAN+rVV10": {"barrier for hopping, in the easiest direction": "Routes of this height span the whole plane. On the corrected potential one of them has 1 move, of 2.4 Å, and advances by (0.0, 2.4) Å."}, "sites_and_saddles_in_r²SCAN+rVV10": {"lowest site": {"place": "a fourfold hollow", "nearest_neighbours_A": "4 Cu at 2.39", "height_over_the_clean_slab's_outermost_atom_A": 1.66, "most_displaced_atom_of_the_slab": "Cu, by 0.03 Å", "adatom's_Bader_charge_e": -0.01, "adatom's_Hirshfeld_moment_muB": 0.0, "change_in_the_work_function_eV": -0.2, "atoms_around_the_adatom_A": "Cu 0.00 0.00 0.00; Cu 1.23 1.23 -1.64; Cu -1.23 -1.23 -1.64; Cu 1.23 -1.23 -1.64; Cu -1.23 1.23 -1.64; Cu 0.00 0.00 -3.50"}, "saddle of the hop": {"energy_over_the_lowest_site_eV": 0.54, "place": "a bridge", "nearest_neighbours_A": "2 Cu at 2.29", "height_over_the_clean_slab's_outermost_atom_A": 1.86, "most_displaced_atom_of_the_slab": "Cu, by 0.06 Å", "adatom's_Bader_charge_e": 0.02, "adatom's_Hirshfeld_moment_muB": 0.0, "change_in_the_work_function_eV": -0.27, "adatom's_rough_share_of_the_motion_along_the_path": 0.93, "atoms_around_the_adatom_A": "Cu 0.00 0.00 0.00; Cu -1.25 0.00 -1.91; Cu 1.25 0.00 -1.91; Cu -1.21 2.42 -1.82; Cu -1.21 -2.42 -1.82; Cu 1.22 2.42 -1.82; Cu 1.22 -2.42 -1.82; Cu 0.00 1.23 -3.71; Cu 0.00 -1.23 -3.71; Cu -3.67 0.00 -1.87; Cu 3.67 0.00 -1.87"}}, "clean_surface": {"work_function_eV": {"r²SCAN+rVV10": 4.7, "PBEsol": 4.73, "RPBE": 4.38}, "top_layer's_d_band_centre_from_the_Fermi_level_eV": {"r²SCAN+rVV10": {"Cu": -2.59}}}, "free_atom": {"moment_muB": {"r²SCAN+rVV10": 1.0, "PBEsol": 1.0, "RPBE": 1.0}}, "run_times": ["r²SCAN+rVV10 relaxation of a bulk metal in the DFT code (1 atoms): 8 s on 8 vCPUs (AMD EPYC).", "r²SCAN+rVV10 relaxation of a clean slab (80 atoms): 342 s on 16 vCPUs (AMD EPYC).", "search for sites and paths on the learned potential PET-MAD-S v1.6.0 (81 atoms): 261 s on 8 vCPUs (AMD EPYC).", "r²SCAN+rVV10 single points that steer the search in the DFT code, 2 runs (81 atoms): 57 to 130 s each on 16 vCPUs (AMD EPYC).", "search for sites and paths on the learned potential PET-MAD-S v1.6.0, corrected to the DFT points so far, 2 runs (81 atoms): 205 to 220 s each on 8 vCPUs (AMD EPYC).", "r²SCAN+rVV10 points that settle a minimum, and its search for lower states, in the DFT code (81 atoms): 510 s on 16 vCPUs (AMD EPYC).", "r²SCAN+rVV10 points that settle a saddle, and its search for lower states, in the DFT code (81 atoms): 367 s on 16 vCPUs (AMD EPYC).", "r²SCAN+rVV10 single point of a clean slab, with the search for lower states, in the DFT code (80 atoms): 438 s on 16 vCPUs (AMD EPYC).", "r²SCAN+rVV10 states of a free atom in the DFT code (1 atoms): 31 s on 8 vCPUs (AMD EPYC).", "r²SCAN+rVV10 single points for the adatom's vibrations in the DFT code, 2 runs (81 atoms): 203 to 254 s each on 16 vCPUs (AMD EPYC).", "PBEsol relaxation of a bulk metal in the DFT code (1 atoms): 7 s on 8 vCPUs (AMD EPYC).", "PBEsol relaxation of a clean slab, 2 runs (80 atoms): 25 to 311 s each on 16 vCPUs (AMD EPYC).", "PBEsol single point of a clean slab, with the search for lower states, in the DFT code (80 atoms): 374 s on 16 vCPUs (AMD EPYC).", "PBEsol states of a free atom in the DFT code (1 atoms): 11 s on 8 vCPUs (AMD EPYC).", "PBEsol points that settle a minimum, and its search for lower states, in the DFT code (81 atoms): 280 s on 16 vCPUs (AMD EPYC).", "PBEsol points that settle a saddle, and its search for lower states, in the DFT code (81 atoms): 360 s on 16 vCPUs (AMD EPYC).", "RPBE relaxation of a bulk metal in the DFT code (1 atoms): 6 s on 8 vCPUs (AMD EPYC).", "RPBE relaxation of a clean slab, 2 runs (80 atoms): 24 to 335 s each on 16 vCPUs (AMD EPYC).", "RPBE single point of a clean slab, with the search for lower states, in the DFT code (80 atoms): 317 s on 16 vCPUs (AMD EPYC).", "RPBE states of a free atom in the DFT code (1 atoms): 11 s on 8 vCPUs (AMD EPYC).", "RPBE points that settle a minimum, and its search for lower states, in the DFT code (81 atoms): 327 s on 16 vCPUs (AMD EPYC).", "RPBE points that settle a saddle, and its search for lower states, in the DFT code (81 atoms): 351 s on 16 vCPUs (AMD EPYC)."]}